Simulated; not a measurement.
{"formula": "C22H30N4O12Zn3", "space_group": "P-1", "property": "band gap", "method": {"name": "HSE06, without phonons or spin–orbit coupling, but for the values that name the coupling", "program": "dft", "known_error": "In our tests on 150 semiconductors to which it gave 1 to 4 eV, HSE06 missed the measured gap by 0.3 eV on average, and was up to about 1 eV too narrow in ionic ones."}, "notes": ["Coordinates of k are in the reciprocal axes of the conventional cell."], "values": {"band_gap_eV": 3.2, "gap_type": "indirect", "valence_top_at": "zone-boundary point k = (0.5, 0.5, 0.5)", "conduction_bottom_at": "zone-boundary point k = (0, 0.5, 0)", "least_direct_gap_eV": 3.24, "least_direct_gap_at": "zone-boundary point k = (0.5, 0.5, 0.5)", "band_gap_with_spin_orbit_eV": 3.2}, "structure": {"cell": {"a": 8.245, "b": 9.428, "c": 9.905, "alpha": 69.18, "beta": 70.4, "gamma": 71.62}, "sites": [["N", "2i", 0.3192, 0.3073, 0.491], ["N", "2i", 0.3814, 0.5341, 0.3513], ["H", "2i", 0.0114, 0.305, 0.2505], ["H", "2i", 0.04, 0.6631, 0.4315], ["H", "2i", 0.0857, 0.143, 0.3942], ["H", "2i", 0.1287, 0.5106, -0.0007], ["H", "2i", 0.1396, 0.7652, 0.5777], ["H", "2i", 0.2212, 0.6685, 0.9779], ["H", "2i", 0.2205, 0.5084, 0.1381], ["H", "2i", 0.2917, 0.7669, 0.3574], ["H", "2i", 0.2942, 0.737, 0.1893], ["H", "2i", 0.3359, 0.2337, 0.2104], ["H", "2i", 0.3311, 0.1486, 0.081], ["H", "2i", 0.339, 0.5403, 0.7221], ["H", "2i", 0.4155, 0.828, 0.5465], ["H", "2i", 0.4467, 0.2999, 0.0185], ["H", "2i", 0.4953, 0.723, 0.2296], ["Zn", "1a", 0, 0, 0], ["Zn", "2i", 0.2308, 0.1522, 0.6774], ["C", "2i", 0.0216, 0.7981, 0.6616], ["C", "2i", 0.0279, 0.3382, 0.8606], ["C", "2i", 0.049, 0.9107, 0.7235], ["C", "2i", 0.0672, 0.537, 0.4679], ["C", "2i", 0.1454, 0.5832, 0.0558], ["C", "2i", 0.2496, 0.4598, 0.4405], ["C", "2i", 0.3633, 0.7004, 0.2768], ["C", "2i", 0.4235, 0.9207, 0.8582], ["C", "2i", 0.4137, 0.199, 0.1095], ["C", "2i", 0.4621, 0.5742, 0.6577], ["C", "2i", 0.4977, 0.2855, 0.4295], ["O", "2i", 0.028, 0.0925, 0.1429], ["O", "2i", 0.0236, 0.215, 0.83], ["O", "2i", 0.1473, 0.0032, 0.6335], ["O", "2i", 0.1623, 0.3891, 0.8154], ["O", "2i", 0.2767, 0.9094, 0.9492], ["O", "2i", 0.4466, 0.0286, 0.7359]], "relaxed_in": "r²SCAN+rVV10", "starting_structure": "a measured one from the Crystallography Open Database"}, "ground_state": {"method": "r²SCAN+rVV10", "program": "dft", "energy_above_hull_meV_per_atom": 134, "band_gap_eV": 2.53, "magnetic_order": "none"}, "notes_on_the_results": {"notes": ["Spin–orbit coupling doesn't change the gap in r²SCAN on this structure, and so is taken not to change HSE06's.", "The remaining notes are on the crystal's structure and ground state.", "Its volume ends 5% smaller than in the measured structure from which it began. The calculation leaves out thermal and zero-point expansion."]}, "run_times": {"this_property": ["HSE06 single point with band energies (71 atoms, 18 k-points, bands at 6 k-points): 40 s on 32 vCPUs (AMD EPYC).", "r²SCAN single point, 2 runs (71 atoms): 14 s (3×3×3 k-mesh) and 28 s (72 k-points) on 16 vCPUs (AMD EPYC).", "r²SCAN single point with band energies, 3 runs (71 atoms, 3×3×3 k-mesh): from 16 s (bands at 30 k-points) to 39 s (bands at 70 k-points) on 16 vCPUs (AMD EPYC), summing to 78 s.", "r²SCAN+SOC single point with band energies (71 atoms, 3×3×3 k-mesh, with a search for the band edges over many further k-points): 43 s on 16 vCPUs (AMD EPYC).", "Together these used 65 vCPU-minutes.", "Of these, the runs added for a study of the band edges with spin–orbit coupling (methods run: r²SCAN, r²SCAN+SOC) used 43 vCPU-minutes.", "A calculation may also rest on runs that weren't added for it."]}}